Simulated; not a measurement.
{"formula": "Cu5Zn4", "space_group": "I4/mmm", "property": "relaxed structure and formation energy", "method": {"name": "r²SCAN", "program": "dft", "known_error": "On alloys and other crystals with few anions or none in our tests, it missed measured formation enthalpies by 0.05 eV per atom and volumes by 1.5% on average. Its competing phases and elements may have used any of our builds. Put on one zero, their energies agreed within 0.13 meV per atom in nine of ten, but about one magnetic run in fifty ended in another state."}, "notes": ["The hull is built from a list of measured and predicted phases of these elements, in the same method. Most of those were relaxed by a learned potential and then loosely by DFT, which in a few left the potential's cell as it was.", "In our tests the cohesive energies of 22 transition metals missed by 0.4 eV per atom on average, and a compound carries its elements' errors in proportion.", "The states at the Fermi level are averaged over about 0.1 eV.", "A label such as Cu1 counts that element's sites, in the structure's order.", "The formation energy is relative to fcc Cu and hcp Zn."], "structure": {"cell": {"a": 7.834, "c": 3.619}, "sites": [["Cu", "2a", 0, 0, 0], ["Cu", "8i", 0.3355, 0, 0], ["Zn", "8h", 0.3334, 0.3334, 0]], "relaxed_in": "r²SCAN", "before_relaxation": {"source": "a calculated one from the Alexandria database", "space_group": "I4/mmm", "cell": {"a": 8.348, "c": 3.342}, "sites": [["Cu", "2a", 0, 0, 0], ["Cu", "8i", 0.3362, 0, 0], ["Zn", "8h", 0.3347, 0.3347, 0]]}}, "values": {"formation_energy_eV_per_atom": -0.084, "energy_above_hull_meV_per_atom": 19, "cohesive_energy_eV_per_atom": 2.9, "band_gap_eV": 0.0, "states_at_fermi_level_per_eV_per_atom": 0.26, "unenhanced_sommerfeld_coefficient_mJ_per_K2_per_mol_of_atoms": 0.62, "density_g_per_cm3": 8.66, "volume_Å3_per_atom": 12.34, "magnetic_order": "none", "dimensions_of_bonding": 3, "is_polar": false, "nearest_neighbours_Å": {"Cu–Cu": 2.57, "Cu–Zn": 2.58}, "neighbours": {"Cu1": "8 Zn at 2.58 Å and 4 Cu at 2.63 Å [cuboctahedron]", "Cu2": "6 Cu (4 at 2.57, 1 at 2.58 and 1 at 2.63 Å) and 6 Zn (4 at 2.59 and 2 at 2.61 Å) [cuboctahedron]", "Zn": "8 Cu (2 at 2.58, 4 at 2.59 and 2 at 2.61 Å) and 4 Zn (2 at 2.59 and 2 at 2.61 Å) [cuboctahedron]"}, "lowest_mixture_of_other_formulas": [{"formula": "Cu5Zn8", "space_group": "I-43m", "share_of_atoms": 0.532, "formation_energy_eV_per_atom": -0.126, "structure_is_from": "the Materials Project"}, {"formula": "Cu3Zn", "space_group": "Pm-3m", "share_of_atoms": 0.468, "formation_energy_eV_per_atom": -0.076, "structure_is_by_analogy": true}], "energy_above_that_mixture_meV_per_atom": 19}, "notes_on_the_results": {"notes": ["DFT reaches this structure both by itself and after a learned potential has taken the relaxation's first steps. No distortion of lower symmetry was looked for, except any that an order of spins or orbitals brings, so the crystal may be unstable against one.", "Another structure of this formula, one from Alexandria in space group I4/mmm too, lies 3 meV per atom above the crystal, which counts as a tie, and has nearly the same volume.", "No lower state came from starting with parallel spins."]}, "run_times": {"relaxation_and_ground_state": ["The learned potential PET-MAD, first guess at the structure, which DFT may not use (9 atoms): 10 s on 4 vCPUs (Intel Xeon).", "r²SCAN single point, 10 runs (9 atoms): from 8 s (81 k-points, spin-polarised) to 22 s (320 k-points, spin-polarised, light settings) on 4 vCPUs (Intel Xeon), summing to 2.6 min.", "r²SCAN relaxation, 3 runs (9 atoms): from 14 s (160 k-points, 5 steps) to 45 s (320 k-points, 8 steps) on 4 vCPUs (Intel Xeon), summing to 95 s.", "r²SCAN relaxation, 2 runs (9 atoms, 1,029 k-points): 16 s (5 steps) and 16 s (11 steps) on 16 vCPUs.", "r²SCAN single point with band energies (9 atoms, 375 k-points, bands at 229 k-points): 9 s on 16 vCPUs (Intel Xeon).", "Together these used 29 vCPU-minutes."]}}